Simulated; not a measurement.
{"material": "Pnnm CuSe₂(101) on P6/mmm LaGa₂(10-12)", "family": "joints between two conductors", "design": {"substrate": "LaGa2", "film": "CuSe2", "fit": 1}, "method": "One abrupt interface between two stoichiometric slabs in vacuum, at 0 K, with the film strained to the substrate. Indices are on the axes of each space group's standard setting. Each crystal was relaxed beforehand in r²SCAN+rVV10 in VASP. The learned potential PET-MAD ranked its faces and endings, and with D3 chose the arrangement, and but for magnetic metals and some other magnets set the film's thinning and inner displacements and each slab's far face, which DFT holds as they are. r²SCAN+rVV10 in our DFT code (PAW, 480 eV, dipole correction) relaxed up to 6 Å on each side of the interface, and the same atoms of each slab alone, for up to three pairs of endings. The values are those of the pair with the highest work of separation less the cost of its two cuts, which is the potential's less what the bare slabs gain in DFT.", "check_against_measurements": {"summary": "The works were compared with published values for 30 pairs. The 6 pairs of solid elements, whose values rest on estimated surface energies, were 0.27 J/m² off (root mean square), but the 24 of a metal on a carbide, nitride or boride, mostly measured as liquid drops and then raised by 28% (the median by which the solid metals' calculated surface energies exceed their liquids' measured surface tensions), were 1.3 J/m² too high on average, and their differences hardly beat predicting none (1.15 against 1.26 J/m²). The work functions of 41 faces, nearly all of elements, were 0.31 eV off, and 0.11 eV too low on average. Works between other compounds, and the distance, are unchecked. About a fifth of the library was added after this comparison: most of its magnets, ordered alloys and semimetals, every crystal of over 24 atoms, and those with Pr, Nd or a noble gas.", "properties": {"work of separation": {"bar": "missed, with an error in a change of 1.18 J/m², against a bar of 0.45 and 1.44 for predicting no change", "least_change_taken_as_resolved": "1.45 J/m²"}, "contact potential": {"bar": "missed, with an error in a change of 0.41 eV, against a bar of 0.30 and 0.82 for predicting no change", "least_change_taken_as_resolved": "0.45 eV"}}}, "warnings": ["Nothing tests how far the two crystals would react in time, or whether this interface could be grown. Other faces, endings or oxygen contents can give very different values."], "caution": "Some of these results are doubtful; see the notes after them.", "substrate": {"formula": "LaGa2", "space_group": "P6/mmm", "lattice_lengths_A": [4.283, 4.283, 4.457], "face": "(10-12)", "cells_in_the_ending": 1, "outer_planes_before_relaxing": "La, Ga at 0.6 Å, Ga at 1.3 Å, La at 1.9 Å", "on_the_relaxed_bare_face": "each element's outermost atom lies at a depth of 0.0 Å for La and 0.6 Å for Ga", "bare_work_function_eV": 2.64}, "film": {"formula": "CuSe2", "space_group": "Pnnm", "lattice_lengths_A": [5.006, 6.195, 3.737], "face": "(101)", "cells_in_the_ending": 1, "outer_planes_before_relaxing": "Se₂, Cu₂ at 0.6 Å, Se₂ at 1.1 Å, Se₂ at 3.0 Å", "on_the_relaxed_bare_face": "each element's outermost atom lies at a depth of 0.0 Å for Se and 0.8 Å for Cu", "note": "The lattice lengths are the unstrained crystal's, and the bare levels the strained film's.", "bare_work_function_eV": 5.15}, "fit": "2 cells of CuSe₂(101) on 2 of LaGa₂(10-12), with [11-1] along [1-210], in 74.1 Å² and 90 atoms; the film is strained by −1.5% and −2.8% in the plane and +3.4% along its normal", "values": {"work_of_separation_J_per_m2": 2.63, "shortest_distance_across_A": 2.49, "contact_potential_eV": 2.51}, "standard_errors": {}, "definitions": {"work_of_separation_J_per_m2": "The energy to part the interface into two relaxed slabs, with the film still strained.", "shortest_distance_across_A": "The shortest distance between an atom of the substrate and one of the film.", "contact_potential_eV": "The film's work function less the substrate's, on the bare faces that join."}, "search": ["the learned potential PET-MAD, with D3's dispersion, relaxed 32 placings of 2 pairs of endings, and has a work of separation of 2.62 J/m² for this one", "LaGa₂ ends, before relaxing and in one cell of its face, in La, Ga at 0.6 Å, Ga at 1.3 Å, La at 1.9 Å", "CuSe₂ ends, before relaxing and in one cell of its face, in Se₂, Cu₂ at 0.6 Å, Se₂ at 1.1 Å, Se₂ at 3.0 Å"], "other_endings": ["in the same DFT with LaGa₂ ending in Ga, Ga at 0.6 Å, La at 1.3 Å, Ga at 1.9 Å, which ranks 0.83 J/m² behind: contact potential +1.04 eV and work of separation 1.82 J/m², with a bare work function of 4.11 eV for LaGa₂ and Se–Ga nearest across (its joined cell's furthest atom, of Se, moved 2.29 Å; less sure, for a rearranged joined cell, the start of a reaction or of mixing and a slab that may have changed form)"], "bonding": "shortest distance across 2.49 Å (Se–Ga, the film's atom first); contacts within 1.17 times their covalent radii and 0.7 Å of both atoms' shortest: Se–Ga 5.4 per nm² at 2.49–2.56 Å, Se–La 13.5 per nm² at 2.84–3.04 Å, Cu–La 4.0 per nm² at 3.42–3.46 Å", "structure": {"cell_A": [[8.566, 0.0, 0.0], [0.0, 8.654, 0.0], [0.0, 0.0, 38.4]], "symbols": "Ga Ga La Ga Ga La Ga Ga La Ga Ga La Ga Ga La Ga Ga La Ga Ga La Ga Ga La Ga Ga La Ga Ga La Ga Ga La Ga Ga La Ga Ga La Ga Ga La Se Se Cu Cu Se Se Se Se Cu Cu Se Se Se Se Cu Cu Se Se Se Se Cu Cu Se Se Se Se Cu Cu Se Se Se Se Cu Cu Se Se Se Se Cu Cu Se Se Se Se Cu Cu Se Se", "substrate_atoms": 42, "positions_from_the_learned_potential_A": [[2.14, 8.52, 6.9], [8.56, 1.04, 7.45], [4.28, 6.6, 7.62], [4.28, 3.38, 8.45], [2.14, 4.51, 9.05], [2.14, 1.42, 9.65], [2.14, 6.85, 9.94], [8.56, 7.81, 10.8], [4.29, 4.63, 11.49], [4.28, 1.32, 12.07], [2.14, 2.38, 12.71], [2.14, 7.77, 13.35], [2.15, 4.58, 13.91], [0.0, 5.58, 14.66], [4.31, 2.3, 15.2], [4.27, 7.71, 15.88], [2.13, 0.2, 16.29], [2.15, 5.65, 17.26], [2.19, 2.38, 17.49], [0.06, 3.58, 18.1], [8.14, 0.31, 19.5], [6.42, 8.52, 6.9], [4.28, 1.04, 7.45], [8.56, 6.6, 7.62], [8.56, 3.38, 8.45], [6.42, 4.51, 9.05], [6.43, 1.42, 9.65], [6.42, 6.85, 9.94], [4.28, 7.81, 10.8], [0.0, 4.63, 11.49], [8.57, 1.32, 12.07], [6.42, 2.38, 12.71], [6.42, 7.77, 13.35], [6.43, 4.58, 13.91], [4.29, 5.57, 14.67], [0.01, 2.32, 15.23], [8.55, 7.72, 15.88], [6.41, 0.18, 16.33], [6.46, 5.63, 17.28], [6.48, 2.37, 17.54], [4.32, 3.62, 18.02], [3.91, 0.26, 19.43], [4.37, 0.25, 31.5], [3.34, 5.61, 31.49], [2.2, 3.58, 30.68], [2.36, 7.75, 30.69], [0.11, 6.69, 30.43], [1.16, 1.31, 30.42], [2.87, 7.38, 28.28], [1.83, 4.08, 28.28], [5.03, 6.23, 27.8], [0.71, 6.27, 27.81], [2.88, 0.8, 27.19], [8.19, 8.42, 27.2], [1.34, 5.82, 25.34], [4.6, 6.87, 25.33], [3.49, 4.69, 24.7], [3.46, 0.35, 24.72], [1.38, 7.78, 24.08], [2.27, 2.56, 24.1], [3.98, 0.48, 22.26], [3.61, 5.13, 22.29], [1.71, 3.84, 22.1], [2.59, 7.22, 22.02], [1.7, 6.99, 19.77], [1.52, 2.58, 19.94], [0.09, 4.57, 31.5], [7.62, 1.29, 31.49], [6.48, 7.91, 30.68], [6.64, 3.42, 30.69], [4.39, 2.36, 30.43], [5.44, 5.64, 30.42], [7.15, 3.05, 28.28], [6.12, 8.41, 28.28], [0.75, 1.9, 27.8], [4.99, 1.95, 27.81], [7.16, 5.13, 27.19], [3.91, 4.1, 27.2], [5.63, 1.5, 25.33], [0.31, 2.53, 25.34], [7.76, 0.35, 24.73], [7.76, 4.72, 24.66], [5.67, 3.48, 24.06], [6.56, 6.91, 24.08], [8.23, 4.9, 22.22], [7.82, 0.87, 22.28], [6.04, 7.98, 21.94], [6.92, 3.03, 22.02], [5.67, 2.68, 19.91], [6.03, 6.9, 19.79]], "relaxed_positions_A": [[2.14, 8.52, 6.9], [8.56, 1.04, 7.45], [4.28, 6.6, 7.62], [4.28, 3.38, 8.45], [2.14, 4.51, 9.05], [2.14, 1.42, 9.65], [2.14, 6.85, 9.94], [8.56, 7.81, 10.8], [4.29, 4.63, 11.49], [4.28, 1.32, 12.07], [2.14, 2.38, 12.71], [2.14, 7.77, 13.35], [2.14, 4.48, 14.06], [-0.01, 5.57, 14.64], [4.28, 2.28, 15.24], [4.26, 7.7, 15.87], [2.11, 0.09, 16.46], [2.14, 5.59, 17.36], [2.18, 2.28, 17.56], [0.05, 3.53, 18.12], [8.24, 0.27, 19.47], [6.42, 8.52, 6.9], [4.28, 1.04, 7.45], [8.56, 6.6, 7.62], [8.56, 3.38, 8.45], [6.42, 4.51, 9.05], [6.43, 1.42, 9.65], [6.42, 6.85, 9.94], [4.28, 7.81, 10.8], [0.0, 4.63, 11.49], [8.57, 1.32, 12.07], [6.42, 2.38, 12.71], [6.42, 7.77, 13.35], [6.42, 4.49, 14.05], [4.28, 5.57, 14.63], [-0.01, 2.28, 15.25], [8.53, 7.7, 15.87], [6.39, 0.09, 16.48], [6.43, 5.58, 17.38], [6.47, 2.28, 17.59], [4.31, 3.56, 18.05], [4.0, 0.25, 19.42], [4.4, 0.23, 31.53], [3.37, 5.6, 31.52], [2.23, 3.56, 30.72], [2.39, 7.73, 30.72], [0.14, 6.67, 30.47], [1.19, 1.29, 30.45], [2.9, 7.36, 28.31], [1.86, 4.07, 28.31], [5.06, 6.21, 27.84], [0.74, 6.26, 27.85], [2.91, 0.79, 27.22], [8.22, 8.41, 27.23], [1.37, 5.81, 25.41], [4.62, 6.85, 25.4], [3.53, 4.65, 24.79], [3.5, 0.35, 24.77], [1.43, 7.78, 24.16], [2.29, 2.56, 24.15], [4.03, 0.51, 22.3], [3.71, 5.17, 22.4], [1.81, 3.92, 22.12], [2.64, 7.26, 22.09], [1.78, 6.95, 19.87], [1.47, 2.67, 19.99], [0.12, 4.56, 31.53], [7.65, 1.27, 31.52], [6.51, 7.89, 30.72], [6.67, 3.4, 30.72], [4.42, 2.34, 30.47], [5.47, 5.62, 30.45], [7.18, 3.03, 28.31], [6.15, 8.4, 28.31], [0.78, 1.89, 27.84], [5.02, 1.93, 27.85], [7.19, 5.11, 27.22], [3.94, 4.08, 27.23], [5.65, 1.48, 25.39], [0.33, 2.51, 25.4], [7.79, 0.32, 24.77], [7.77, 4.7, 24.75], [5.7, 3.45, 24.1], [6.58, 6.89, 24.14], [8.26, 4.85, 22.34], [7.91, 0.83, 22.31], [6.08, 7.99, 22.0], [6.98, 2.96, 22.06], [5.68, 2.72, 19.96], [6.1, 6.88, 19.88]], "largest_force_eV_per_A": 0.064}, "notes_on_the_results": {"warnings": ["The joined cell has rearranged, moving an atom of Se in CuSe₂ by 2.3 Å, and another search could end elsewhere.", "The crystals have begun to react or mix, and the values include that. These atoms have lost at least half of their shortest bonds to their own crystal, and are bonded to the other: 2 Se of CuSe₂ (from Cu to La), 1 Se of CuSe₂ (from Cu to Ga) and 1 Se of CuSe₂ (from Se to Ga).", "In the joined cell, through much of the slab of CuSe₂, some distances between neighbours have changed by about 0.5 Å beyond any strain, so it may no longer have the structure that is named."]}, "run_times": ["structure search with the learned potential PET-MAD and D3 (90 atoms): 243 s on 16 vCPUs (Intel Xeon).", "r²SCAN+rVV10 relaxation of a slab in our DFT code, 5 runs (42 to 90 atoms): 71 to 400 s each on 16 vCPUs (Intel Xeon).", "r²SCAN+rVV10 single point of a slab in our DFT code, 5 runs (42 to 90 atoms): 55 to 244 s each on 16 vCPUs (Intel Xeon)."]}